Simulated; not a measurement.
{"series": "Pt in the voids of amorphous equal alloys of Ru", "what_changes": "the other metal", "about": "These values are gathered from the members' own records, and the series may have further members that aren't given here. A pair of members is compared in the methods that have both. The methods disagree on it if two put it in opposite orders, each by more than any stated margin, and it's otherwise too close to tell if one is within that margin. Signs are counted likewise. A percentage is null where the mean size is within the margin. Agreement between methods doesn't show that they're right.", "quantities": [{"quantity": "the mean solution energy of an extra atom that was put into a void, against its element, in eV", "methods_and_checks": ["Plane-wave PAW DFT, on paths that a learned potential proposed, in cells of 100 to 120 atoms that learned potentials quenched. The other methods are single points on them, and PBEsol's and RPBE's are scaled to their own volumes. This missed its check. In 16 scored cases in glasses of metals alone, the main method's mean barrier was on average 48% from the measured activation energy of diffusion (Hahn et al., 1987; Dörner and Mehrer, 1991; Sharma et al., 1994; Faupel et al., 2003; Rigoni et al., 2024), and too low in all, where our mark was 20%. So these single hops' barriers and rates shouldn't be taken for those of long-range diffusion. Changes between guests in one glass were off by a mean of 0.18 eV, or 65% of their measured size, and 8 of the 8 over 0.3 eV had the right sign. Ag's mean barrier in CuZr was 32% over a doubtful measurement that we had set aside beforehand. No solution energy was checked. Sites differ, so in nitrides and carbides a case's mean solution energy has a standard error of about 0.24 eV (34% of its typical size), and its mean barrier one of 0.23 eV (18%). In other hosts those are 0.16 eV (26%) and 0.18 eV (16%)."], "members": [{"member": "amorphous Ru₅₀Ti₅₀", "note": "5 of 6 places gave a value. In 2 of 6 places it took a host atom's site. Its record has doubts on 1 of 6 places.", "r²SCAN": -1.2, "PBEsol": -1.16, "RPBE": -1.09}, {"member": "amorphous Ru₅₀Zr₅₀", "note": "In 1 of 6 places it took a host atom's site.", "r²SCAN": -1.54, "PBEsol": -1.48, "RPBE": -1.42}, {"member": "amorphous Ru₅₀Ta₅₀", "note": "In 3 of 6 places it took a host atom's site.", "r²SCAN": -0.52, "PBEsol": -0.49, "RPBE": -0.49}], "agreement": {"margin": 0.05, "all methods": {"on_each_member's_sign": {"agree": 3, "disagree": 0}, "on_each_pair's_order": {"agree": 3, "disagree": 0}}, "PBEsol against r²SCAN": {"on_each_member's_sign": {"agree": 3, "disagree": 0}, "on_each_pair's_order": {"agree": 3, "disagree": 0}, "mean_difference": 0.0433, "mean_absolute_difference_as_percent_of_the_mean_size": 4.0, "mean_absolute_difference_in_changes_between_members_as_percent_of_their_mean_size": 2.9}, "RPBE against r²SCAN": {"on_each_member's_sign": {"agree": 3, "disagree": 0}, "on_each_pair's_order": {"agree": 3, "disagree": 0}, "mean_difference": 0.0867, "mean_absolute_difference_as_percent_of_the_mean_size": 8.0, "mean_absolute_difference_in_changes_between_members_as_percent_of_their_mean_size": 8.8}}}, {"quantity": "the mean barrier of the lowest single hop that was found from where it came to rest, in eV", "methods_and_checks": ["Plane-wave PAW DFT, on paths that a learned potential proposed, in cells of 100 to 120 atoms that learned potentials quenched. The other methods are single points on them, and PBEsol's and RPBE's are scaled to their own volumes. This missed its check. In 16 scored cases in glasses of metals alone, the main method's mean barrier was on average 48% from the measured activation energy of diffusion (Hahn et al., 1987; Dörner and Mehrer, 1991; Sharma et al., 1994; Faupel et al., 2003; Rigoni et al., 2024), and too low in all, where our mark was 20%. So these single hops' barriers and rates shouldn't be taken for those of long-range diffusion. Changes between guests in one glass were off by a mean of 0.18 eV, or 65% of their measured size, and 8 of the 8 over 0.3 eV had the right sign. Ag's mean barrier in CuZr was 32% over a doubtful measurement that we had set aside beforehand. No solution energy was checked. Sites differ, so in nitrides and carbides a case's mean solution energy has a standard error of about 0.24 eV (34% of its typical size), and its mean barrier one of 0.23 eV (18%). In other hosts those are 0.16 eV (26%) and 0.18 eV (16%)."], "members": [{"member": "amorphous Ru₅₀Ti₅₀", "note": "4 of 6 places gave a value. In 2 of 6 places it took a host atom's site. Its record has doubts on 1 of 6 places.", "r²SCAN": 1.27, "PBEsol": 1.38, "RPBE": 1.19}, {"member": "amorphous Ru₅₀Zr₅₀", "note": "In 1 of 6 places it took a host atom's site.", "r²SCAN": 1.13, "PBEsol": 1.11, "RPBE": 1.02}, {"member": "amorphous Ru₅₀Ta₅₀", "note": "In 3 of 6 places it took a host atom's site.", "r²SCAN": 1.33, "PBEsol": 1.35, "RPBE": 1.25}], "agreement": {"margin": 0.05, "all methods": {"on_each_member's_sign": {"agree": 3, "disagree": 0}, "on_each_pair's_order": {"agree": 2, "disagree": 0, "too_close_to_tell": 1}}, "PBEsol against r²SCAN": {"on_each_member's_sign": {"agree": 3, "disagree": 0}, "on_each_pair's_order": {"agree": 2, "disagree": 0, "too_close_to_tell": 1}, "mean_difference": 0.0367, "mean_absolute_difference_as_percent_of_the_mean_size": 4.0, "mean_absolute_difference_in_changes_between_members_as_percent_of_their_mean_size": 65.0}, "RPBE against r²SCAN": {"on_each_member's_sign": {"agree": 3, "disagree": 0}, "on_each_pair's_order": {"agree": 3, "disagree": 0}, "mean_difference": -0.09, "mean_absolute_difference_as_percent_of_the_mean_size": 7.2, "mean_absolute_difference_in_changes_between_members_as_percent_of_their_mean_size": 15.0}}}, {"quantity": "the mean energy at that hop's top, against the guest's element, in eV", "methods_and_checks": ["Plane-wave PAW DFT, on paths that a learned potential proposed, in cells of 100 to 120 atoms that learned potentials quenched. The other methods are single points on them, and PBEsol's and RPBE's are scaled to their own volumes. This missed its check. In 16 scored cases in glasses of metals alone, the main method's mean barrier was on average 48% from the measured activation energy of diffusion (Hahn et al., 1987; Dörner and Mehrer, 1991; Sharma et al., 1994; Faupel et al., 2003; Rigoni et al., 2024), and too low in all, where our mark was 20%. So these single hops' barriers and rates shouldn't be taken for those of long-range diffusion. Changes between guests in one glass were off by a mean of 0.18 eV, or 65% of their measured size, and 8 of the 8 over 0.3 eV had the right sign. Ag's mean barrier in CuZr was 32% over a doubtful measurement that we had set aside beforehand. No solution energy was checked. Sites differ, so in nitrides and carbides a case's mean solution energy has a standard error of about 0.24 eV (34% of its typical size), and its mean barrier one of 0.23 eV (18%). In other hosts those are 0.16 eV (26%) and 0.18 eV (16%)."], "members": [{"member": "amorphous Ru₅₀Ti₅₀", "note": "4 of 6 places gave a value. In 2 of 6 places it took a host atom's site. Its record has doubts on 1 of 6 places.", "PBEsol": 0.26, "RPBE": 0.16}, {"member": "amorphous Ru₅₀Zr₅₀", "note": "In 1 of 6 places it took a host atom's site.", "r²SCAN": -0.41, "PBEsol": -0.38, "RPBE": -0.4}, {"member": "amorphous Ru₅₀Ta₅₀", "note": "In 3 of 6 places it took a host atom's site.", "r²SCAN": 0.8, "PBEsol": 0.86, "RPBE": 0.75}]}]}